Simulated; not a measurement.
{"formula": "LiBeB14", "space_group": "Imma", "property": "electric field gradients and quadrupole couplings", "method": {"name": "r²SCAN", "program": "dft", "known_error": "In our tests on 74 crystals, 83 quadrupole couplings of various elements lay typically 10% from the measured ones, and within 25% four times in five, though small ones can be far off."}, "notes": ["The gradients are for atoms at rest. Vzz is the tensor's principal value of largest size. A coupling is the size of eQVzz/h, for the isotope's tabulated quadrupole moment Q (Stone, IAEA, INDC(NDS)-0833, 2021). A site's number counts its element's sites in the structure's order."], "caution": "Some of these results are doubtful; see the notes after them.", "structure": {"cell": {"a": 5.722, "b": 10.193, "c": 8.091}, "sites": [["Li", "4e", 0, 0.25, 0.6491], ["Be", "4c", 0.25, 0.25, 0.25], ["B", "8h", 0, 0.0887, 0.1688], ["B", "8h", 0, 0.161, 0.3723], ["B", "8h", 0, 0.1674, 0.9674], ["B", "16j", 0.1608, 0.0627, 0.8362], ["B", "16j", 0.2488, 0.0812, 0.4551]], "relaxed_in": "r²SCAN", "starting_structure": "a calculated one from the Alexandria database"}, "values": {"sites": {"Li": {"Vzz_1e21_V_per_m2": 0.08, "asymmetry": 0.32, "isotope": "7Li", "quadrupole_coupling_size_MHz": 0.079, "highest_NQR_line_MHz": 0.04}, "Be": {"Vzz_1e21_V_per_m2": -0.64, "asymmetry": 0.93, "isotope": "9Be", "quadrupole_coupling_size_MHz": 0.825, "highest_NQR_line_MHz": 0.468}, "B1": {"Vzz_1e21_V_per_m2": 0.36, "asymmetry": 0.92, "Vzz_axis": "at 84° to its shortest bond (to B)", "isotope": "11B", "quadrupole_coupling_size_MHz": 0.35, "highest_NQR_line_MHz": 0.198}, "B2": {"Vzz_1e21_V_per_m2": 0.49, "asymmetry": 0.32, "Vzz_axis": "along c", "isotope": "11B", "quadrupole_coupling_size_MHz": 0.48, "highest_NQR_line_MHz": 0.244}, "B3": {"Vzz_1e21_V_per_m2": -1.46, "asymmetry": 0.0, "Vzz_axis": "along b (towards a neighbouring B)", "isotope": "11B", "quadrupole_coupling_size_MHz": 1.43, "highest_NQR_line_MHz": 0.715}, "B4": {"Vzz_1e21_V_per_m2": -1.19, "asymmetry": 0.13, "Vzz_axis": "towards a neighbouring B", "isotope": "11B", "quadrupole_coupling_size_MHz": 1.17, "highest_NQR_line_MHz": 0.584}, "B5": {"Vzz_1e21_V_per_m2": -0.47, "asymmetry": 0.93, "Vzz_axis": "towards a neighbouring B", "isotope": "11B", "quadrupole_coupling_size_MHz": 0.462, "highest_NQR_line_MHz": 0.262}}}, "ground_state": {"method": "r²SCAN", "program": "dft", "energy_above_hull_meV_per_atom": 7, "magnetic_order": "none"}, "notes_on_the_results": {"notes": ["By Löwdin's projections, B2's p orbital along the axis of Vzz holds 0.87 electrons, and the two across it 0.89 each on average; B3's p orbital along the axis of Vzz holds 0.94 electrons, and the two across it 0.75 each on average; B4's p orbital along the axis of Vzz holds 0.92 electrons, and the two across it 0.75 each on average. These counts move charge from anions to cations, so they compare only between sites with like neighbours, and to about 0.03 electron. In our tests an imbalance of under 0.2 electron followed the gradient poorly.", "At Li and Be, a coarser mesh of k-points may change the gradient by up to a quarter, or by 0.04 × 10²¹ V/m² where it is small.", "Where the asymmetry is near 1, Vzz's sign and axis say little.", "The remaining notes are on the crystal's structure and ground state.", "The ground state's Fermi level lies about 0.6 eV below a gap of about 1.6 eV, with 2 holes between them for every 32 atoms."]}, "run_times": {"this_property": ["r²SCAN single point with electric field gradients, 2 runs (32 atoms): 6 s (256 k-points) and 16 s (540 k-points) on 16 vCPUs (Intel Xeon).", "r²SCAN single point (32 atoms, 360 k-points): 23 s on 16 vCPUs (Intel Xeon).", "Together these used 12 vCPU-minutes."]}}